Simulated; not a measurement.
{"formula": "NaBaAgSnSe4", "space_group": "I-4", "property": "electric field gradients and quadrupole couplings", "method": {"name": "r²SCAN+rVV10", "program": "dft", "known_error": "In our tests on 74 crystals, 83 quadrupole couplings of various elements lay typically 10% from the measured ones, and within 25% four times in five, though small ones can be far off."}, "notes": ["The gradients are for atoms at rest. Vzz is the tensor's principal value of largest size. A coupling is the size of eQVzz/h, for the isotope's tabulated quadrupole moment Q (Stone, IAEA, INDC(NDS)-0833, 2021).", "Spin–orbit coupling is left out, which can move the gradients at and beside Sn. In our tests it moved some heavy elements' by next to nothing, and Bi's in Bi₂Se₃ by over half.", "The remaining notes are on the crystal's structure and ground state.", "r²SCAN+rVV10 puts Cu's and Ag's filled d levels too high, so such a compound's gap is typically 0.6 to 1.1 eV too narrow, and can close."], "values": {"sites": {"Na": {"Vzz_1e21_V_per_m2": 1.57, "asymmetry": 0.0, "Vzz_axis": "along c", "isotope": "23Na", "quadrupole_coupling_size_MHz": 3.95, "highest_NQR_line_MHz": 1.97}, "Ag": {"Vzz_1e21_V_per_m2": 12.9, "asymmetry": 0.0}, "Ba": {"Vzz_1e21_V_per_m2": -2.97, "asymmetry": 0.0, "isotope": "137Ba", "quadrupole_coupling_size_MHz": 16.9, "highest_NQR_line_MHz": 8.47}, "Sn": {"Vzz_1e21_V_per_m2": 1.9, "asymmetry": 0.0}, "Se": {"Vzz_1e21_V_per_m2": 28.9, "asymmetry": 0.23}}}, "structure": {"cell": {"a": 7.429, "c": 8.273}, "sites": [["Na", "2a", 0, 0, 0], ["Ag", "2b", 0, 0, 0.5], ["Ba", "2c", 0, 0.5, 0.25], ["Sn", "2d", 0, 0.5, 0.75], ["Se", "8g", 0.1917, 0.2919, 0.5791]], "relaxed_in": "r²SCAN+rVV10", "starting_structure": "a calculated one from the Open Quantum Materials Database"}, "ground_state": {"method": "r²SCAN+rVV10", "program": "dft", "energy_above_hull_meV_per_atom": 8, "magnetic_order": "none"}, "run_times": {"this_property": ["r²SCAN+rVV10 single point with electric field gradients (8 atoms, 192 k-points): 29 s on 4 vCPUs (Intel Xeon)."]}}